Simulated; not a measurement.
{"formula": "Cu3BrF4", "space_group": "P-1", "property": "Bader charges", "method": {"name": "r²SCAN+U (U = 3 eV on Cu), with Bader's analysis of the density", "program": "our DFT code", "known_error": "In our tests on over 100 crystals, our DFT code's and VASP's mean charges of an element differed by 0.01 e in the median, and by about 0.3 e at most, in perchlorates, where our DFT code's match a calculation with all the electrons."}, "notes": ["Sites are numbered by element in the order of the structure's list, and are given only where an element's atoms differ by 0.05 e or more.", "A Bader charge is not an oxidation state: in a salt it's usually smaller, and in an alloy it also counts how the atoms share the space.", "Our own script averages the atoms' charges, and gives any maximum of the density on a bond between two like atoms of a non-metal or metalloid to those atoms.", "The remaining notes are on the crystal's structure and ground state.", "In our tests on five chlorides and bromides, the gap in r²SCAN with a U was up to 1.5 eV too narrow. We have tested no fluoride, whose gap may be several eV too narrow.", "r²SCAN+U can choose the wrong magnetic order, or give one to a crystal that really has none.", "With a U, an order of the d orbitals can distort a crystal far more than it really does."], "structure": {"cell": {"a": 5.117, "b": 6.748, "c": 7.495, "alpha": 72.86, "beta": 85.27, "gamma": 68.55}, "sites": [["Cu", "1a", 0, 0, 0], ["Cu", "1b", 0, 0, 0.5], ["Cu", "2i", 0.2782, 0.4251, 0.1034], ["Cu", "2i", 0.2983, 0.4034, 0.6129], ["Br", "2i", 0.2873, 0.0244, 0.728], ["F", "2i", 0.0653, 0.2713, 0.0554], ["F", "2i", 0.085, 0.4498, 0.3339], ["F", "2i", 0.334, 0.6979, 0.4831], ["F", "2i", 0.4901, 0.4142, 0.871]], "relaxed_in": "r²SCAN+U (U = 3 eV on Cu)", "starting_structure": "a calculated one from the Alexandria database"}, "values": {"mean_charges_e": {"Cu": 1.14, "Br": -0.46, "F": -0.74}, "charges_of_unlike_sites_e": {"Cu1": 0.75, "Cu2": 0.77, "Cu3": 1.37, "Cu4": 1.29}, "mean_basin_volumes_Å3": {"Cu": 11.4, "Br": 28.9, "F": 12.9}}, "ground_state": {"method": "r²SCAN+U", "program": "our DFT code", "energy_above_hull_meV_per_atom": 87, "magnetic_order": "antiferromagnetic", "kind_of_order_is_decided_in_this_method": false}, "notes_on_the_results": {"notes": ["The remaining notes are on the crystal's structure and ground state.", "The crystal's relaxation began in space group C2/c with 16 atoms in the primitive cell, and didn't keep that symmetry."]}, "run_times": {"this_property": ["Our DFT code, r²SCAN+U single point with Bader charges (32 atoms, 96 k-points, spin-polarised): 2.5 min on 16 vCPUs (Intel Xeon)."]}}